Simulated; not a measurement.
{"formula": "Ti2CuAl", "space_group": "P4/mmm", "property": "plasma frequency and Fermi velocity", "method": {"name": "r²SCAN", "program": "The DFT code and BoltzTraP2 26.3.1", "known_error": "In our tests on 28 metals, its plasma frequencies missed the measured ones by 13% in the median and were mostly too high, most of all in the magnets Fe and FeSn, at 1.7 and 2.6 times the measured."}, "notes": ["BoltzTraP2 interpolated the bands from 2637 irreducible k-points. The sums over the Fermi surface are at 300 K, without spin–orbit coupling, averaged over magnetic domains. The plasma frequency is Drude's, unscreened. All electrons are taken to have one mean free path λ, which isn't calculated. Correlations that make electrons heavier are left out.", "These are the figures of the magnetic order that is given, and can change much with that order.", "The remaining notes are on the crystal's structure and ground state.", "r²SCAN can give a metal moments that are too large, or that the real one lacks, and can choose the wrong order."], "caution": "The crystal's structure or ground state is in some doubt; see the notes after the results.", "values": {"plasma_frequency_eV": 3.34, "rms_fermi_velocity_1e5_m_per_s": 3.51, "resistivity_times_mean_free_path_1e-16_ohm_m2": 16.8, "lowest_plasma_frequency_eV": 2.96, "highest_plasma_frequency_eV": 3.51, "resistivity_times_mean_free_path_along_best_axis_1e-16_ohm_m2": 15.5, "resistivity_times_mean_free_path_along_worst_axis_1e-16_ohm_m2": 20.2}, "structure": {"cell": {"a": 2.799, "c": 7.734}, "sites": [["Ti", "2g", 0, 0, 0.2371], ["Cu", "1c", 0.5, 0.5, 0], ["Al", "1d", 0.5, 0.5, 0.5]], "relaxed_in": "r²SCAN", "starting_structure": "a calculated one from the Alexandria database"}, "ground_state": {"method": "r²SCAN", "program": "dft", "energy_above_hull_meV_per_atom": 50, "magnetic_order": "antiferromagnetic", "kind_of_order_is_decided_in_this_method": false}, "notes_on_the_results": {"notes": ["The plasma frequency is 3.51 eV in the ab plane and 2.96 along c, with a root mean square of 3.34. On their own k-mesh, these sums have 0.52 states per eV and atom at the Fermi level.", "The resistivity times λ is 15.5 × 10⁻¹⁶ Ω m² in the ab plane and 20.2 along c, with a harmonic mean of 16.8.", "The remaining notes are on the crystal's structure and ground state.", "The magnetic order is undecided, since the lowest states are too close to rank with confidence.", "In its magnetic order, a distortion strains the crystal by up to 0.6% and shifts atoms by up to 0.02 Å, which is averaged out in the structure that is given."]}, "run_times": {"this_property": ["r²SCAN single point with band energies, 16 runs (16 atoms, 864 k-points, spin-polarised): from 56 s (bands at 66 k-points) to 1.9 min (bands at 320 k-points) on 16 vCPUs (AMD EPYC), summing to 24 min.", "BoltzTraP2, band interpolation and Boltzmann transport, 5 runs (16 atoms, 22 bands): from 6 s (162 irreducible k-points) to 64 s (2,637 irreducible k-points) on 4 vCPUs (AMD EPYC), summing to 1.7 min.", "Together these used 6.4 vCPU-hours."]}}